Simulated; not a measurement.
{"title": "Diffusion of Ge through Ni₂Al₃, by Al vacancies", "series": ["Ge in intermetallic compounds, on a host atom's site", "Guests in Ni₂Al₃, on the Al site"], "method": "Plane-wave PAW DFT in our DFT code, in a neutral periodic cell of the ideal crystal, of fixed size, at 0 K, with no zero-point energy or spin–orbit coupling. The learned potential PET-MAD-S 1.6 proposed starting structures, and gives none of the values. r²SCAN relaxed them with quicker settings: a 2×2×2 k-mesh, a smearing of 0.2 eV, coarser grids, larger cores for a host's late metals, and plane waves that fade out around 390 eV. r²SCAN's energies are single points at those structures, on a 6×6×6 mesh (interpolated from a coarser one) with that cutoff at 510 eV and a search for lower electronic and magnetic states, and are extrapolated from a smearing of 0.1 eV to none. PBEsol, RPBE and optB86b-vdW gave single points on the coarse mesh, with spin only where r²SCAN has moments and with those structures stretched to each one's own lattice, and take r²SCAN's correction for the mesh.", "search": "The potential found 20 forms and tried 70 paths between them. r²SCAN then made 16 relaxations, screened the saddles that could matter by single points, and made 8 climbing-image elastic bands, from bent starts. No saddle's vibrations were calculated. The search allows one vacancy, within 5.2 Å of the guest, and at most one host atom on a wrong site, so it leaves out clusters of vacancies. This is diffusion through the perfect lattice, while in a real film grain boundaries are often much faster.", "definitions": "The migration barrier is the highest saddle of the lowest path found on which the guest can travel without end, over the defect's lowest form. The pair has to travel as a whole, so the vacancy must also get round the guest, or leave it and come back. A binding energy is positive where the two attract. The activation energies are the highest saddle over the lone guest on its site, with and without the cost of making the vacancy, and hold at low temperature while few guests are paired. But where a vacancy costs less than the binding energy, most guests on these sites are paired in equilibrium, so the one with equilibrium vacancies counts from the pair, and equals the migration barrier. Clusters aren't allowed for. A guest that prefers another sort of site has to pay that difference too. A removed host atom goes to a reservoir at either of two limits. Each is where the host meets that pure element (face-centred cubic Ni; face-centred cubic Al) or, if that comes first, where the other element's vacancies cost nothing. Each method has its own limits, which are named as in r²SCAN. These are outer bounds, which ignore antisites, the host's other compounds and any that the guest would form. A relaxation volume is by how much the defect would swell the crystal at a fixed shape (which the bulk modulus also assumes), and directions are on the conventional cell's three axes.", "known_errors": "Against measurements, the main method's activation energies with equilibrium vacancies, taken at a pure element's chemical potential or midway between the two and not at these records' narrower limits, were 51% off on average (2.25 eV, and at worst 101% too high, for Mo in MoSi₂) for 10 cases in TiC, ZrC, NbC, NiAl, MoSi₂, TiSi₂, CoSi₂ and TiN, and 9 were too high. That misses our mark for the values. The other functionals erred alike. The cell's size and the search's limits explain a part. The rest, which wasn't tested, is probably that real samples are off stoichiometry, and diffuse by clusters of defects or along boundaries. So diffusion in a real film may be many decades faster. The barrier wasn't checked apart from the other terms. In tests, a final mesh 1.6 times as dense moved 9 barriers by 0.01 eV on average (0.4% of their size, and 0.03 eV at most), and 21 vacancies' formation energies by 0.03 eV on average (1.4% of their size, and 0.13 eV at most). Cells of twice the size moved 14 barriers by 0.09 eV on average (3.0% of their size, and 0.39 eV at most), and 12 vacancies' formation energies by 0.07 eV on average (2.3% of their size, and 0.29 eV at most). VASP in our DFT code's place moved 7 barriers by 0.01 eV on average (0.3% of their size, and 0.02 eV at most), and 4 vacancies' formation energies by 0.01 eV on average (0.3% of their size, and 0.02 eV at most). The search can miss a lower path or form. Of 53 routes that a test searched again, twice as hard and with other potentials, 4 ended with a saddle or a resting form over 0.1 eV lower, and 2 with one that much higher, by up to 23% of the barrier. Binding energies are less sure in proportion. The denser mesh moved 7 of them by 0.03 eV on average (9% of their size, and 0.06 eV at most), and the larger cells moved 10 by 0.04 eV (10%, and 0.14 eV at most).", "doubts": ["Some of these results are doubtful; see the notes after them."], "host": {"name": "Ni₂Al₃", "structure": "Ni₂Al₃ type", "space_group": "P-3m1 (164)", "r²SCAN lattice constants, Å": [4.005, 4.005, 4.869], "r²SCAN bulk modulus, GPa": 145, "supercell": "90 sites, at least 11.96 Å from their images", "formation energy, eV per atom": {"r²SCAN": -0.64, "PBEsol": -0.62, "RPBE": -0.6, "optB86b-vdW": -0.62}, "r²SCAN mean Bader charges, e": {"Ni": -2.75, "Al": 1.83}, "r²SCAN chemical potentials, in eV from the pure elements'": {"Ni-rich": {"Ni": 0.0, "Al": -1.06}, "Al-rich": {"Ni": -1.6, "Al": 0.0}}}, "values": {"vacancy's formation energy, eV": {"against pure Al": {"r²SCAN": 3.22, "PBEsol": 3.15, "RPBE": 2.77, "optB86b-vdW": 2.96}, "Ni-rich": {"r²SCAN": 2.15, "PBEsol": 2.12, "RPBE": 1.78, "optB86b-vdW": 1.93}, "Al-rich": {"r²SCAN": 3.22, "PBEsol": 3.15, "RPBE": 2.77, "optB86b-vdW": 2.96}}, "activation energy with equilibrium vacancies, eV": {"Ni-rich": {"r²SCAN": 2.85, "PBEsol": 2.64, "RPBE": 2.4, "optB86b-vdW": 2.46}, "Al-rich": {"r²SCAN": 3.91, "PBEsol": 3.67, "RPBE": 3.39, "optB86b-vdW": 3.49}}, "binding energy of the lowest pair, eV": {"r²SCAN": 0.25, "RPBE": 0.2, "optB86b-vdW": 0.21}, "activation energy at a fixed concentration of vacancies, eV": {"r²SCAN": 0.7, "PBEsol": 0.52, "RPBE": 0.62, "optB86b-vdW": 0.53}, "the path's highest hop that moves the guest": {"in which": "the guest moves 2.42 Å", "its top over the lowest pair, eV": {"r²SCAN": 0.85, "PBEsol": 0.66, "RPBE": 0.66, "optB86b-vdW": 0.62}}, "directions": "That barrier is for travel within the (0 0 1) plane or any equivalent. A vacancy that goes further than 5.2 Å from the guest wasn't tried, and might open more directions at that barrier.", "migration barrier in all three dimensions (an upper bound), eV": {"r²SCAN": 1.27, "PBEsol": 1.1, "RPBE": 1.12, "optB86b-vdW": 1.09}}, "the lowest form, in r²SCAN": {"form": "The guest is on a site of Al, 0.06 Å from its centre. Empty site: Al (2.8 Å from the guest).", "guest's nearest atoms' distances, Å": {"Ni": [2.4, 2.43, 2.45, 2.45, 2.55], "Al": [2.72, 2.72, 2.77, 2.92, 2.92]}, "guest's Bader charge, e": -0.37, "guest's Bader volume, Å³": 18.9, "guest's moment, μB": 0.0, "relaxation volume, Å³": -5.7, "atoms around the guest (x y z from it, Å)": "Ni 0.00 -0.03 -2.40; Ni 0.00 -0.05 2.43; Ni 1.95 1.10 -0.98; Ni -1.95 1.10 -0.98; Ni 0.00 -2.35 -0.98; Al 2.02 1.11 1.45; Al -2.02 1.11 1.45; Al 0.00 -2.36 1.44; Al -2.01 -1.21 -1.74; Al 2.01 -1.21 -1.74"}, "the highest saddle, in r²SCAN": {"on a hop in which": "an atom of Al moves 2.39 Å", "that atom's nearest atoms' distances, Å": {"Ni": [2.24, 2.24]}, "guest's nearest atoms' distances, Å": {"Ni": [2.4, 2.44, 2.45, 2.51, 2.51], "Al": [2.74, 2.74, 2.76, 2.9, 2.93, 2.94]}, "guest's Bader charge, e": -0.36, "guest's Bader volume, Å³": 18.4, "guest's moment, μB": 0.0, "relaxation volume, Å³": -3.0, "atoms around the guest (x y z from it, Å)": "Ni 0.01 -0.01 2.40; Ni 0.02 -0.01 -2.44; Ni -1.91 1.15 -1.03; Ni 0.01 -2.29 -1.02; Ni 2.00 1.13 -1.01; Al 2.04 1.16 1.42; Al 0.00 -2.35 1.41; Al -2.11 1.12 1.39; Al -2.02 -1.16 -1.73; Al 0.02 2.33 -1.79; Al 2.04 -1.18 -1.76"}, "path": {"about": "Energies here are r²SCAN's with the quicker settings, over form A, which is the lowest with the final ones. These hops can be repeated without end, and each round advances the guest by 2.0 Å along [1 0 0] on average.", "forms": {"A": {"energy, eV": 0.0, "form": "The guest is on a site of Al, 0.06 Å from its centre. Empty site: Al (2.8 Å from the guest)."}, "B": {"energy, eV": 0.09, "form": "The guest is on a site of Al, 0.16 Å from its centre. Empty site: Al (2.6 Å from the guest)."}, "C": {"energy, eV": 0.25, "form": "The guest is on a site of Al, 0.04 Å from its centre. Empty site: Al (4.0 Å from the guest)."}, "D": {"energy, eV": 0.28, "form": "The guest is on a site of Al, 0.02 Å from its centre. Empty site: Al (4.8 Å from the guest)."}}, "hops": [{"from": "B", "to": "C", "in which": "an atom of Al moves 2.41 Å", "top, eV": 0.87}, {"from": "C", "to": "D", "in which": "an atom of Al moves 2.39 Å", "top, eV": 0.93}, {"from": "D", "to": "C", "in which": "an atom of Al moves 2.39 Å", "top, eV": 0.93}, {"from": "C", "to": "B", "in which": "an atom of Al moves 2.41 Å", "top, eV": 0.87}, {"from": "B", "to": "B", "in which": "the guest moves 2.42 Å", "top, eV": 0.82}]}, "notes_on_the_results": {"doubts": ["A host atom's hop limits the path, and atoms can take wrong sites well under its top. Cycles with two host atoms on wrong sites weren't tried, so the barrier is an upper bound."]}, "run_times": ["r²SCAN relaxation of the perfect supercell, in our DFT code (90 atoms): 26 s on 16 vCPUs (AMD EPYC).", "r²SCAN single points at the full cutoff, on the fine mesh with a search for lower electronic states, and on the coarse mesh, in our DFT code, 11 runs (89 to 90 atoms): 25 to 37 s each on one H100.", "single points in PBEsol, RPBE, optB86b-vdW, in our DFT code, 4 runs (89 to 90 atoms): 9 to 31 s each on one H100.", "relaxations of a reference crystal or molecule in each functional, in our DFT code, 8 runs (1 to 8 atoms): 6 to 34 s each on 8 vCPUs (AMD EPYC, Intel Xeon).", "a search for forms and paths with the learned potential PET-MAD-S 1.6, which only proposes structures (89 atoms): 696 s on 8 vCPUs (AMD EPYC).", "a stretch of the search for the lowest path, which is many r²SCAN relaxations and elastic bands, in our DFT code (89 atoms): 86 s on one H100.", "a search for single sites' forms with the learned potential PET-MAD-S 1.6, which only proposes structures, 2 runs (89 to 90 atoms): 105 to 449 s each on 4 vCPUs (AMD EPYC).", "r²SCAN relaxations of one site, in our DFT code, 2 runs (89 to 90 atoms): 75 to 208 s each on 8 vCPUs (AMD EPYC, Intel Xeon 6975P-C)."]}